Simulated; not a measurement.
{"formula": "Y3ZrS6", "space_group": "R-3", "property": "Bader charges", "method": {"name": "r²SCAN, with Bader's analysis of the density", "program": "our DFT code", "known_error": "In our tests on over 100 crystals, our DFT code's and VASP's mean charges of an element differed by 0.01 e in the median, and by about 0.3 e at most, in perchlorates, where our DFT code's match a calculation with all the electrons."}, "notes": ["A Bader charge is not an oxidation state: in a salt it's usually smaller, and in an alloy it also counts how the atoms share the space.", "Our own script averages the atoms' charges, and gives any maximum of the density on a bond between two like atoms of a non-metal or metalloid to those atoms.", "Electrons between the atoms, as in an electride, count as an atom's unless the density has a maximum there.", "The remaining notes are on the crystal's structure and ground state.", "r²SCAN can give a metal moments that are too large, or that the real one lacks, and can choose the wrong order."], "caution": "The crystal's structure or ground state is in some doubt; see the notes after the results.", "values": {"mean_charges_e": {"Y": 2.04, "Zr": 1.99, "S": -1.35}, "mean_basin_volumes_Å3": {"Y": 15.2, "Zr": 13.7, "S": 31.4}}, "structure": {"cell": {"a": 11.348, "c": 13.315}, "sites": [["Y", "18f", 0.052, 0.272, 0.1975], ["Zr", "3a", 0, 0, 0], ["Zr", "3b", 0, 0, 0.5], ["S", "18f", 0.0214, 0.2057, 0.3959], ["S", "18f", 0.0316, 0.1935, 0.8819]], "relaxed_in": "r²SCAN", "starting_structure": "a calculated one from the Alexandria database"}, "ground_state": {"method": "r²SCAN", "program": "our DFT code", "energy_above_hull_meV_per_atom": 91, "magnetic_order": "ferromagnetic", "kind_of_order_is_decided_in_this_method": false}, "notes_on_the_results": {"notes": ["The remaining notes are on the crystal's structure and ground state.", "The magnetic order is undecided, since the lowest states are too close to rank with confidence.", "A distortion to a lower symmetry strains the crystal by up to 0.2% and shifts atoms by up to 0.05 Å, which is averaged out in the structure that is given.", "The ground state's bands, in r²SCAN, touch or overlap only slightly, and that functional can close a real gap."]}, "run_times": {"this_property": ["Our DFT code, r²SCAN single point with Bader charges (20 atoms, 200 k-points, spin-polarised): 2.5 min on 16 vCPUs (AMD EPYC)."]}}